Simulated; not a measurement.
{"material": "amorphous Ta₂O₅ on monolayer MoTe₂", "family": "amorphous insulators on monolayer channels", "design": {"channel": "MoTe2", "host": "Ta", "guest": null, "share": 0.1, "nitrogen": 0}, "what": "one periodic stack of amorphous Ta₂O₅ and monolayer MoTe₂, with two interfaces", "formula": "Mo12Ta38H8O99Te24", "method": "A stack is periodic, with one perfect trigonal prismatic sheet of 12 formula units between the two faces of a film of the insulator. The film was melted and quenched alone by the learned potential PET-MAD, with every mass set to 25 u, and four hydrogens on each face, which extra anions balance (two H₂O in an oxide). Restraints kept it within 21 Å, the anions apart, and each hydrogen on an anion near its face. That potential, with D3's dispersion, laid the sheet on the film and set the stack's height. Then r²SCAN+rVV10 relaxed its atoms for up to about eight steps at Γ, and r²SCAN at one other k-point lined up the sheet and the film's middle by the potentials at their atoms. The insulator's edges are medians over 6 cells of the glass alone, which PET-MAD quenched and r²SCAN relaxed. They are from PBE0 with 1/ε∞ of exact exchange, in one snapshot of PET-MAD's zero-point and 300 K vibrations. The sheet is cut from the 2H crystal, as r²SCAN+rVV10 relaxes that. Its edges are the free sheet's in HSE06, each moved as spin–orbit coupling moves r²SCAN's. The code is our DFT code, but for the crystal, the spin–orbit shifts and the glass's ε∞, which are VASP's.", "check_against_measurements": {"summary": "This method failed its check, against 20 barriers for holes by photoemission on MoS₂ and WS₂ of one or more layers. A change of insulator was 1.31 eV off (root mean square), where 0.5 was allowed and predicting no change gives 1.28. The values were 1.0 eV off, and the worst, one each of TiO₂ and ZnO, 2.5 eV. Three changes of channel on silica were 0.95 eV off, against 0.57. Six conduction edges by internal photoemission were from 0.4 eV too low to 1.4 eV too high. These figures are from before hydrogen was tethered to the anions in the melt. The channel's gap, which the barrier for electrons subtracts, is unchecked, as are the density, the permittivity and the bonds.", "properties": {}}, "caveats": ["The barriers rest on the dipoles of the film's faces, which the potential and the assumed amount of hydrogen set, and the standard errors leave that out. The potential feels no long-range field, and nothing keeps a film unpolarised. So a stack's barriers are for the film's middle, between faces whose own can differ by 2 eV. An insulator that is grown on a sheet may meet it quite differently, and its screening of the sheet's gap isn't included.", "A stack has a gap if r²SCAN gives it over 0.3 eV at its one k-point. The others are averaged in, and the mean is unsound if they are the majority.", "By our own rule, a cell is partly crystallised if its cations' strongest Bragg peak is over half a perfect crystal's. Glassy ones have 0.15 to 0.4 of it, and some lie between.", "The hybrid's gaps of these glasses can miss those of real films by about 2 eV either way. Silica's is 9.9 eV against a measured 8.9 (Afanas'ev and Stesmans, 2000).", "The quick quench leaves defects in some films, such as molecules of water, or silicon with under four anions."], "this_stack": {"electron_barrier_ev": 0.345, "hole_barrier_ev": 3.961, "r2scan_gap_at_one_k_point_ev": 0.919}, "mean_of_all_stacks": {"electron_barrier_ev": 0.472, "hole_barrier_ev": 3.834, "percent_with_a_gap": 100.0}, "partly_crystallised": false, "strongest_bragg_peak_of_the_cations": 0.225, "closest_pair_across_without_hydrogen": {"atoms": "Te–O", "angstrom": 3.09}, "hydrogens_on_no_anion": 0, "quench_ps": 14.1, "structure_from_learned_potential": {"lattice_angstrom": [[12.271, 0.0, 0.0], [-6.135, 10.627, 0.0], [0.0, 0.0, 27.594]], "sites_fractional": [["Mo", 0.1582, 0.6526, 0.0776], ["Te", 0.8248, 0.32, 0.0119], ["Te", 0.8274, 0.3183, 0.1413], ["Mo", 0.3252, 0.9861, 0.0775], ["Te", 0.9901, 0.6523, 0.0134], ["Te", 0.9917, 0.6519, 0.1433], ["Mo", 0.1589, 0.1528, 0.0772], ["Te", 0.8274, 0.8193, 0.0134], ["Te", 0.8255, 0.8202, 0.1436], ["Mo", 0.3263, 0.4874, 0.0771], ["Te", 0.9922, 0.1512, 0.0118], ["Te", 0.9929, 0.1546, 0.1418], ["Mo", 0.4936, 0.8201, 0.0779], ["Te", 0.16, 0.4878, 0.0116], ["Te", 0.1581, 0.4852, 0.142], ["Mo", 0.4927, 0.3202, 0.0774], ["Te", 0.1577, 0.9846, 0.0126], ["Te", 0.1597, 0.9876, 0.143], ["Mo", 0.6595, 0.6534, 0.0777], ["Te", 0.3257, 0.3197, 0.012], ["Te", 0.3259, 0.3202, 0.1422], ["Mo", 0.8261, 0.9864, 0.0777], ["Te", 0.4937, 0.6538, 0.0121], ["Te", 0.4927, 0.6531, 0.1427], ["Mo", 0.6591, 0.1522, 0.0772], ["Te", 0.3265, 0.8194, 0.0129], ["Te", 0.3254, 0.8196, 0.1425], ["Mo", 0.8245, 0.4859, 0.078], ["Te", 0.492, 0.1525, 0.0124], ["Te", 0.4927, 0.1529, 0.1421], ["Mo", 0.9924, 0.8195, 0.0787], ["Te", 0.659, 0.4865, 0.0125], ["Te", 0.6582, 0.4867, 0.1426], ["Mo", 0.9934, 0.3199, 0.076], ["Te", 0.6595, 0.9852, 0.0121], ["Te", 0.6601, 0.9873, 0.1432], ["O", 0.2047, 0.6846, 0.6187], ["O", 0.5776, 0.6923, 0.336], ["O", 0.3157, 0.6058, 0.4291], ["O", 0.0663, 0.5416, 0.7218], ["O", 0.786, 0.1302, 0.3054], ["O", 0.6606, 0.0808, 0.5081], ["O", 0.2839, 0.135, 0.5806], ["Ta", 0.8885, 0.226, 0.6174], ["O", 0.6731, 0.3246, 0.2249], ["Ta", 0.9483, 0.7745, 0.5458], ["O", 0.6601, 0.0637, 0.4047], ["O", 0.1155, 0.804, 0.5444], ["O", 0.8399, 0.0006, 0.8274], ["O", 0.5666, 0.196, 0.4567], ["Ta", 0.4565, 0.2351, 0.4264], ["O", 0.8801, 0.4564, 0.3137], ["O", 0.332, 0.8811, 0.4344], ["Ta", 0.2483, 0.8561, 0.497], ["O", 0.4456, 0.4016, 0.5561], ["Ta", 0.6705, 0.1426, 0.3434], ["O", 0.3855, 0.0976, 0.3855], ["Ta", 0.5028, 0.6026, 0.5479], ["Ta", 0.0767, 0.5475, 0.6527], ["O", 0.1984, 0.2625, 0.5299], ["Ta", 0.362, 0.9264, 0.3689], ["O", 0.8459, 0.5424, 0.4058], ["Ta", 0.7405, 0.1022, 0.7371], ["Ta", 0.5678, 0.5004, 0.661], ["O", 0.3668, 0.2297, 0.4872], ["O", 0.9152, 0.719, 0.3367], ["O", 0.4796, 0.5304, 0.7145], ["Ta", 0.4451, 0.2765, 0.5983], ["O", 0.0349, 0.3572, 0.8056], ["O", 0.9303, 0.0761, 0.3588], ["Ta", 0.5616, 0.0678, 0.5612], ["O", 0.1548, 0.8533, 0.8099], ["O", 0.8713, 0.8477, 0.7082], ["O", 0.5801, 0.6062, 0.611], ["O", 0.8986, 0.6027, 0.5258], ["O", 0.9324, 0.1712, 0.5602], ["O", 0.6303, 0.7489, 0.5213], ["O", 0.0538, 0.7984, 0.7131], ["O", 0.0417, 0.0934, 0.4805], ["Ta", 0.1001, 0.5237, 0.7881], ["O", 0.8503, 0.7804, 0.496], ["Ta", 0.033, 0.2493, 0.5047], ["Ta", 0.8926, 0.7137, 0.6738], ["O", 0.0873, 0.396, 0.3691], ["O", 0.3443, 0.5016, 0.3519], ["O", 0.01, 0.9503, 0.7897], ["O", 0.401, 0.3553, 0.6505], ["Ta", 0.2137, 0.3459, 0.3759], ["O", 0.7675, 0.2906, 0.3888], ["Ta", 0.9671, 0.1703, 0.3001], ["O", 0.3371, 0.8758, 0.6774], ["Ta", 0.3849, 0.773, 0.6283], ["Ta", 0.4197, 0.0362, 0.6995], ["O", 0.2011, 0.8706, 0.3465], ["O", 0.0831, 0.4097, 0.5271], ["O", 0.712, 0.9373, 0.739], ["O", 0.0358, 0.9597, 0.5562], ["O", 0.0277, 0.9052, 0.3997], ["Ta", 0.0867, 0.1838, 0.7064], ["O", 0.9005, 0.2151, 0.4606], ["O", 0.2411, 0.6964, 0.5093], ["Ta", 0.4426, 0.6741, 0.3765], ["O", 0.3134, 0.0323, 0.7491], ["O", 0.9598, 0.6103, 0.654], ["O", 0.0509, 0.511, 0.452], ["O", 0.1469, 0.257, 0.3167], ["O", 0.9733, 0.5674, 0.8088], ["Ta", 0.3506, 0.3812, 0.4842], ["O", 0.4323, 0.6971, 0.5812], ["Ta", 0.9976, 0.0325, 0.4129], ["O", 0.8036, 0.8251, 0.2844], ["O", 0.7516, 0.8316, 0.9015], ["O", 0.7488, 0.747, 0.7988], ["Ta", 0.0432, 0.7525, 0.3787], ["O", 0.1387, 0.7393, 0.9139], ["Ta", 0.7715, 0.7114, 0.8651], ["Ta", 0.1313, 0.9346, 0.753], ["O", 0.8991, 0.2119, 0.8919], ["O", 0.2135, 0.9924, 0.4834], ["O", 0.8762, 0.7518, 0.6098], ["O", 0.0851, 0.627, 0.359], ["O", 0.5047, 0.0182, 0.3263], ["Ta", 0.1765, 0.0893, 0.5261], ["O", 0.5358, 0.2024, 0.564], ["O", 0.5618, 0.7573, 0.4266], ["O", 0.3904, 0.7848, 0.3549], ["O", 0.4338, 0.1466, 0.654], ["Ta", 0.7419, 0.7058, 0.3299], ["O", 0.821, 0.955, 0.4425], ["O", 0.1639, 0.5813, 0.273], ["O", 0.1862, 0.366, 0.4522], ["O", 0.7555, 0.7264, 0.4005], ["Ta", 0.2063, 0.5449, 0.4816], ["O", 0.5134, 0.5291, 0.4835], ["O", 0.3942, 0.9497, 0.5337], ["O", 0.5133, 0.9423, 0.6129], ["O", 0.0898, 0.1778, 0.841], ["O", 0.5904, 0.3729, 0.3956], ["O", 0.7349, 0.5909, 0.6936], ["Ta", 0.3227, 0.5236, 0.7095], ["Ta", 0.0432, 0.4802, 0.3208], ["O", 0.93, 0.721, 0.8719], ["O", 0.2699, 0.5623, 0.7659], ["O", 0.138, 0.0652, 0.7082], ["O", 0.7228, 0.1581, 0.5998], ["O", 0.8041, 0.3675, 0.4813], ["O", 0.9405, 0.0502, 0.2539], ["O", 0.0156, 0.1866, 0.6482], ["O", 0.831, 0.2032, 0.6861], ["O", 0.0561, 0.7281, 0.4477], ["Ta", 0.0747, 0.7111, 0.8488], ["Ta", 0.7177, 0.7898, 0.456], ["O", 0.9636, 0.4005, 0.6171], ["Ta", 0.8388, 0.9039, 0.7675], ["O", 0.3281, 0.5176, 0.5219], ["Ta", 0.9172, 0.5367, 0.4659], ["Ta", 0.9386, 0.18, 0.8296], ["O", 0.371, 0.354, 0.4161], ["O", 0.4113, 0.6966, 0.6813], ["O", 0.6371, 0.2704, 0.3172], ["O", 0.613, 0.394, 0.6285], ["Ta", 0.7336, 0.1981, 0.453], ["O", 0.6553, 0.5645, 0.8844], ["O", 0.1902, 0.6456, 0.8371], ["O", 0.7907, 0.1827, 0.7956], ["O", 0.5795, 0.0797, 0.7271], ["O", 0.2175, 0.3372, 0.7245], ["O", 0.9484, 0.1212, 0.7501], ["O", 0.1975, 0.4869, 0.6612], ["O", 0.6905, 0.532, 0.3147], ["O", 0.9963, 0.3306, 0.2782], ["O", 0.1542, 0.1713, 0.3985], ["Ta", 0.7321, 0.4279, 0.3517], ["H", 0.6292, 0.2849, 0.2549], ["H", 0.8859, 0.9554, 0.2643], ["H", 0.7548, 0.3861, 0.237], ["H", 0.1769, 0.5381, 0.2465], ["H", 0.089, 0.0994, 0.8361], ["H", 0.7831, 0.9124, 0.885], ["H", 0.2057, 0.7223, 0.9208], ["H", 0.8334, 0.23, 0.8996]]}, "structure_after_r2scan": {"lattice_angstrom": [[12.271, 0.0, 0.0], [-6.135, 10.627, 0.0], [0.0, 0.0, 27.594]], "sites_fractional": [["Mo", 0.2114, 0.6344, 0.0749], ["Te", 0.8795, 0.3033, 0.0112], ["Te", 0.8826, 0.3033, 0.1391], ["Mo", 0.3797, 0.9719, 0.0745], ["Te", 0.0462, 0.6363, 0.0098], ["Te", 0.0473, 0.637, 0.1409], ["Mo", 0.2131, 0.1363, 0.0749], ["Te", 0.883, 0.8043, 0.0109], ["Te", 0.8811, 0.8044, 0.1395], ["Mo", 0.3812, 0.4732, 0.075], ["Te", 0.0483, 0.1369, 0.009], ["Te", 0.0487, 0.1384, 0.1402], ["Mo", 0.5495, 0.8037, 0.0747], ["Te", 0.2149, 0.471, 0.009], ["Te", 0.2139, 0.4703, 0.1405], ["Mo", 0.5499, 0.3046, 0.0752], ["Te", 0.2136, 0.9713, 0.0094], ["Te", 0.2148, 0.9714, 0.1407], ["Mo", 0.7123, 0.6363, 0.0745], ["Te", 0.3818, 0.3049, 0.0104], ["Te", 0.3813, 0.3047, 0.1396], ["Mo", 0.8815, 0.9732, 0.075], ["Te", 0.5472, 0.6371, 0.009], ["Te", 0.5481, 0.638, 0.1405], ["Mo", 0.7114, 0.1346, 0.0755], ["Te", 0.38, 0.8031, 0.0106], ["Te", 0.3806, 0.8038, 0.1391], ["Mo", 0.8801, 0.4724, 0.0754], ["Te", 0.5474, 0.1375, 0.0096], ["Te", 0.5452, 0.1355, 0.1402], ["Mo", 0.0504, 0.8042, 0.0753], ["Te", 0.7143, 0.4709, 0.0094], ["Te", 0.7141, 0.4727, 0.1405], ["Mo", 0.0506, 0.304, 0.0743], ["Te", 0.7144, 0.9712, 0.0098], ["Te", 0.7141, 0.97, 0.1409], ["O", 0.1836, 0.6734, 0.6138], ["O", 0.5557, 0.6918, 0.3395], ["O", 0.2923, 0.6021, 0.4319], ["O", 0.0477, 0.535, 0.7205], ["O", 0.7643, 0.1312, 0.3101], ["O", 0.6258, 0.0832, 0.5105], ["O", 0.2679, 0.1453, 0.5823], ["Ta", 0.8675, 0.2191, 0.6191], ["O", 0.7172, 0.2958, 0.2247], ["Ta", 0.9277, 0.7783, 0.5464], ["O", 0.6185, 0.0637, 0.4065], ["O", 0.091, 0.8011, 0.5447], ["O", 0.8502, 0.0042, 0.8307], ["O", 0.5429, 0.2089, 0.4577], ["Ta", 0.4306, 0.2424, 0.4265], ["O", 0.8589, 0.4592, 0.3158], ["O", 0.3176, 0.8909, 0.4392], ["Ta", 0.2353, 0.8639, 0.5016], ["O", 0.4177, 0.4082, 0.5571], ["Ta", 0.6435, 0.145, 0.3437], ["O", 0.3642, 0.1019, 0.3874], ["Ta", 0.4788, 0.6115, 0.5485], ["Ta", 0.0574, 0.545, 0.6526], ["O", 0.1716, 0.2659, 0.5325], ["Ta", 0.3459, 0.9319, 0.3722], ["O", 0.8144, 0.538, 0.4069], ["Ta", 0.7175, 0.0726, 0.739], ["Ta", 0.5578, 0.51, 0.6604], ["O", 0.3387, 0.2346, 0.4879], ["O", 0.8941, 0.7223, 0.3389], ["O", 0.4632, 0.5391, 0.7119], ["Ta", 0.4329, 0.2868, 0.5969], ["O", 0.0071, 0.3623, 0.8057], ["O", 0.912, 0.0762, 0.3592], ["Ta", 0.5427, 0.0846, 0.5665], ["O", 0.1732, 0.8681, 0.8018], ["O", 0.8649, 0.8496, 0.7099], ["O", 0.5486, 0.611, 0.6126], ["O", 0.8669, 0.6053, 0.5256], ["O", 0.9053, 0.1629, 0.5607], ["O", 0.6183, 0.7503, 0.5229], ["O", 0.0508, 0.8085, 0.7083], ["O", 0.0211, 0.0961, 0.4818], ["Ta", 0.0859, 0.5305, 0.7892], ["O", 0.8414, 0.7977, 0.4951], ["Ta", 0.0035, 0.247, 0.5054], ["Ta", 0.8819, 0.7206, 0.6742], ["O", 0.0607, 0.3953, 0.3714], ["O", 0.319, 0.5053, 0.3523], ["O", 0.0267, 0.9658, 0.7866], ["O", 0.3968, 0.3513, 0.6547], ["Ta", 0.1903, 0.3494, 0.3769], ["O", 0.7377, 0.2901, 0.3901], ["Ta", 0.9439, 0.172, 0.3012], ["O", 0.2941, 0.8681, 0.6698], ["Ta", 0.3605, 0.7795, 0.6263], ["Ta", 0.4209, 0.0282, 0.6856], ["O", 0.186, 0.8734, 0.3489], ["O", 0.0528, 0.4073, 0.5282], ["O", 0.7025, 0.9167, 0.7489], ["O", 0.0199, 0.9651, 0.5592], ["O", 0.0134, 0.9121, 0.4003], ["Ta", 0.0769, 0.1887, 0.7063], ["O", 0.8688, 0.2118, 0.462], ["O", 0.2171, 0.6988, 0.5091], ["Ta", 0.4213, 0.6751, 0.3796], ["O", 0.3215, 0.0447, 0.7345], ["O", 0.948, 0.6153, 0.6531], ["O", 0.0243, 0.5132, 0.4531], ["O", 0.1252, 0.2618, 0.3178], ["O", 0.9869, 0.6062, 0.8037], ["Ta", 0.3223, 0.3856, 0.4867], ["O", 0.422, 0.7228, 0.5754], ["Ta", 0.9787, 0.0356, 0.414], ["O", 0.7824, 0.8316, 0.2876], ["O", 0.7462, 0.815, 0.9085], ["O", 0.7781, 0.7514, 0.8059], ["Ta", 0.0248, 0.7561, 0.3796], ["O", 0.2089, 0.8178, 0.903], ["Ta", 0.7926, 0.7125, 0.8728], ["Ta", 0.143, 0.9471, 0.746], ["O", 0.8954, 0.2122, 0.8921], ["O", 0.1971, 0.9969, 0.4875], ["O", 0.8572, 0.7562, 0.6107], ["O", 0.0625, 0.6284, 0.3611], ["O", 0.4782, 0.0196, 0.3256], ["Ta", 0.1571, 0.0958, 0.5287], ["O", 0.5189, 0.2178, 0.5555], ["O", 0.5405, 0.7595, 0.4297], ["O", 0.372, 0.7887, 0.3593], ["O", 0.4489, 0.1539, 0.6433], ["Ta", 0.7216, 0.7093, 0.3312], ["O", 0.7993, 0.9614, 0.4421], ["O", 0.1441, 0.5836, 0.2752], ["O", 0.1571, 0.3651, 0.4541], ["O", 0.7349, 0.7293, 0.4022], ["Ta", 0.1774, 0.5444, 0.4831], ["O", 0.4838, 0.5346, 0.4842], ["O", 0.3701, 0.9466, 0.5447], ["O", 0.4963, 0.962, 0.6246], ["O", 0.091, 0.201, 0.8332], ["O", 0.5606, 0.3755, 0.3925], ["O", 0.722, 0.5936, 0.693], ["Ta", 0.3034, 0.5259, 0.709], ["Ta", 0.0223, 0.4819, 0.3219], ["O", 0.9594, 0.7388, 0.8787], ["O", 0.2565, 0.5754, 0.7642], ["O", 0.1334, 0.0749, 0.7036], ["O", 0.7046, 0.1739, 0.5992], ["O", 0.7794, 0.3683, 0.4826], ["O", 0.9175, 0.0553, 0.2543], ["O", 0.0114, 0.2027, 0.6484], ["O", 0.7956, 0.1533, 0.6818], ["O", 0.0265, 0.727, 0.4479], ["Ta", 0.1029, 0.7428, 0.8491], ["Ta", 0.7006, 0.7965, 0.457], ["O", 0.9385, 0.3921, 0.6222], ["Ta", 0.8483, 0.9056, 0.7738], ["O", 0.2997, 0.521, 0.5252], ["Ta", 0.8891, 0.5386, 0.4663], ["Ta", 0.9287, 0.185, 0.8301], ["O", 0.3462, 0.3623, 0.4177], ["O", 0.3878, 0.7005, 0.6769], ["O", 0.6151, 0.2736, 0.3155], ["O", 0.6043, 0.4173, 0.6189], ["Ta", 0.702, 0.1993, 0.4545], ["O", 0.6816, 0.5591, 0.8856], ["O", 0.1786, 0.6364, 0.8427], ["O", 0.7735, 0.1643, 0.795], ["O", 0.5558, 0.0448, 0.7265], ["O", 0.2045, 0.3438, 0.7266], ["O", 0.9375, 0.1186, 0.7489], ["O", 0.1824, 0.4858, 0.6596], ["O", 0.6704, 0.5369, 0.3138], ["O", 0.9714, 0.3331, 0.2801], ["O", 0.1341, 0.1756, 0.3998], ["Ta", 0.7073, 0.4291, 0.3503], ["H", 0.6519, 0.2902, 0.246], ["H", 0.8632, 0.9614, 0.2644], ["H", 0.7924, 0.3384, 0.2444], ["H", 0.1613, 0.5455, 0.2478], ["H", 0.1003, 0.128, 0.8285], ["H", 0.7841, 0.9039, 0.9013], ["H", 0.2675, 0.8038, 0.9215], ["H", 0.8731, 0.2379, 0.9221]]}, "definitions": "The barrier for holes is the channel's valence edge less the insulator's, and that for electrons is the insulator's conduction edge less the channel's. By our own rule, the glass's valence edge passes over one filled level for every 20 anions, which in oxides usually puts it 0.2 to 0.7 eV under the highest, and with nitrogen can put it further. Its conduction edge passes over up to as many empty levels that are spread over fewer than ten atoms.", "run_times": ["r²SCAN and HSE06 on the channel in our DFT code, 2 runs (3 to 12 atoms): 17 to 235 s each on 16 vCPUs (AMD EPYC, Intel Xeon).", "melt, quench and vibrations of the glass with PET-MAD, 6 runs (98 atoms): 900 to 1,981 s each on 4 vCPUs (AMD EPYC, Intel Xeon).", "r²SCAN relaxation of the glass in our DFT code, 6 runs (98 atoms): 135 to 507 s each on 16 vCPUs (AMD EPYC, Intel Xeon).", "levels of the glass in our DFT code, once with HSE06 and twice with dielectric-dependent PBE0, 6 runs (98 atoms): 205 to 414 s each on 16 vCPUs (AMD EPYC).", "melt and quench of the film with PET-MAD, 16 runs (145 atoms): 1,955 to 2,826 s each on 4 vCPUs (AMD EPYC).", "relaxation of the sheet on the film with PET-MAD and D3, 16 runs (181 atoms): 426 to 715 s each on 4 vCPUs (AMD EPYC).", "r²SCAN+rVV10 relaxation of the stack in our DFT code, 16 runs (181 atoms): 100 to 354 s each on 16 vCPUs (AMD EPYC, Intel Xeon)."]}